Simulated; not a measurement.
{"formula": "YPS4", "space_group": "I4_1/acd", "property": "point defect", "of": {"defect": "Ca on Y's site", "site": ["Y", "8a", 0, 0.25, 0.375]}, "method": {"name": "r²SCAN supercell at one k-point, searched from several starting structures in PBEsol, corrected for its size, and set against HSE06's band edges", "program": "VASP 6.6.1, with our DFT code for the band edges and the permittivity, and pydefect 0.10.1 for the correction", "known_error": "Twenty-four acceptors' levels were 0.26 eV from measured ones on average, and mostly too deep, and localised holes were up to 0.8 eV too deep; formation energies were 0.5 eV off for Schottky and Frenkel pairs, nearly all in halides, and a like calculation of neutral oxygen vacancies was 0.8 eV off."}, "notes": ["Charges from +1 to −1 were calculated, in a supercell of 48 atoms whose images lie 10.7 Å apart. There, at one mean-value k-point, away from Γ, VASP relaxed eleven defect structures with PBEsol, and then, with r²SCAN, the best at each charge that the defect held. A relaxation stops, often at its first step in the second functional, once it is predicted to gain under 4 meV more in the first or 8 meV in the second, and that gain is counted. One that runs out of steps may have up to 50 meV left. The size correction (after Kumagai and Oba) uses a static permittivity of 10.3 to 11.8 by axis. Of two sites it is on the one that is lowest at a charge of −1, by 0.00 eV in PBEsol. Its other charges were started only there, and on another site its levels may differ.", "The remaining notes are on the crystal's structure and ground state.", "The gap in r²SCAN is typically 20 to 30% too narrow, by our tests."], "caution": "Some of these results are doubtful; see the notes after them.", "structure": {"origin_choice": 2, "cell": {"a": 10.74, "c": 19.095}, "sites": [["Y", "8a", 0, 0.25, 0.375], ["Y", "8b", 0, 0.25, 0.125], ["P", "16e", 0.0377, 0, 0.25], ["S", "32g", 0.0661, 0.0043, 0.8391], ["S", "32g", 0.0882, 0.1133, 0.0034]], "relaxed_in": "r²SCAN", "starting_structure": "a measured one from the Crystallography Open Database"}, "values": {"host_band_gap_eV": 3.21, "stable_charges": [1, 0, -1], "transition_levels": [{"charges": "+1/0", "above_valence_band_eV": null, "below_conduction_band_eV": null}, {"charges": "0/-1", "above_valence_band_eV": 0.62, "below_conduction_band_eV": 2.59, "kind": "hole localised at the defect"}], "formation_energy_with_fermi_level_at_valence_band_top_eV": {"+1": 0.81, "0": 0.92, "-1": 1.54}, "formation_energy_with_fermi_level_in_mid_gap_eV": -0.06, "growth_for_these_energies": {"favours_the_defect": "most", "chemical_potentials_from_elements_at_0_K_eV": {"Ca": -5.46, "Y": -6.56}, "in_equilibrium_with": ["elemental S", "solid Ca₂P₂S₆ from the Materials Project"]}, "unpaired_electrons": {"+1": 0, "0": 1, "-1": 0}, "capture_of_a_carrier": {"charge_before": 0, "captures": "electron", "zero_phonon_line_eV": 2.59, "relaxation_energy_eV": 0.75, "mean_phonon_energy_meV": 36, "huang_rhys_factor": 20.5, "classical_barrier_to_nonradiative_capture_eV": 1.14, "emission_peak_if_radiative_eV": 1.84, "emission_width_at_300_K_eV": 0.5}}, "ground_state": {"method": "r²SCAN", "program": "our DFT code", "energy_above_hull_meV_per_atom": 0, "magnetic_order": "none"}, "notes_on_the_results": {"notes": ["Aligned by the mean electrostatic potential, HSE06's valence-band top lies 0.41 eV below r²SCAN's, and its conduction-band bottom 0.23 eV above r²SCAN's, whose gap is 2.57 eV with the supercell's settings. Unless it is said below, a deep level stays put while those edges move, so its depth changes by that edge's shift.", "The level (+1/0) isn't settled, since if the localised hole comes out too deep, it comes out too near the valence band. The crossing (+1/−1) doesn't depend on that, and lies 0.36 eV above the valence-band top. At the level (0/−1) the hole is localised on a pair of S that were 3.61 Å apart. Its energy is taken from the orbital that it empties, in the distorted cell with that orbital filled, since r²SCAN would spread it out, and moves with the valence-band top from r²SCAN to HSE06.", "At a charge of −1, it has 8 S at 2.88 to 3.13 Å, where Y had 8 S at 2.82 to 3.01 Å. At a charge of +1, it has 8 S at 2.73 to 3.11 Å, where Y had 8 S at 2.82 to 3.01 Å, and lies 0.3 Å off the site, and 2 S atoms have moved 1.0 to 1.1 Å off their sites, and two S have formed a bond of 2.13 Å. At a charge of 0 the defect has the localised hole. It is shared by two S, which close from 3.61 to 3.08 Å and hold 39% and 37% of its orbital.", "At a charge of 0 the defect can capture an electron from the conduction-band bottom, which frees 2.59 eV. The atoms then move, by 3.9 amu^½ Å in mass-weighted distance, and give 0.75 eV to phonons, so the emission peaks at 1.84 eV. Of that relaxation, 0.18 eV is the correction for the cell's size, mostly for the ions' polarisation beyond it. The motion and its forces are only those within the cell. By the forces that set off that motion, the phonons' mean energy is 36 meV, and so the Huang–Rhys factor is 21. That makes the band 0.39 eV wide at half its height in the cold, and 0.50 eV at 300 K. The two states' parabolas cross 1.1 eV up, which is the classical barrier to capture without light. Any error in HSE06's gap passes into these energies. Stiff modes rule the phonons' mean energy, so the Huang–Rhys factor is a lower bound. The electron is taken from its band's edge, though by this method it first traps itself in this crystal, by perhaps 0.21 eV, which would lower the zero-phonon line by as much. In our tests in GaN, this method's emission peaks were 0.15 to 0.9 eV too low.", "By this method a hole also traps itself in the perfect crystal, by 0.20 eV, so no more than the rest of its depth binds it to the defect.", "These numbers aren't settled, and are only for information. Counted from the valence-band top, the runs put the level (+1/0) at 0.11 eV.", "With the Fermi level less than 1.67 eV below the conduction-band bottom its energy is below zero, so it would form until it had pushed the Fermi level back.", "The charge 0 is stable by only 0.26 eV, which is within this method's error, so it may not be stable at all. This Ca has no valence electron left to give once the defect's charge is −1, so at +1 the further holes are on the host's atoms. Only the nearest neighbours are listed, so longer bonds may be left out. HSE06 often makes so wide a gap too narrow, by a few tenths of an eV or, in the widest, by over 2 eV, so levels may lie further from one edge or both than is given, and one just inside the true gap may be missed. The edges' error also passes into the formation energies of charged states, and of those with a shallow or localised carrier.", "The remaining notes are on the crystal's structure and ground state.", "Only estimates put some other structures of this formula higher, so one may still be lower. They rest on stored DFT results in our DFT code's r²SCAN+rVV10, shifted by a fit to the scale of our DFT code's r²SCAN. Only the shift depends on structures that a learned potential relaxed."]}, "run_times": {"this_property": ["Our DFT code, r²SCAN single point (48 atoms, 16 k-points): 24 s on 4 vCPUs (Intel Xeon).", "Our DFT code, HSE06 single point with band energies (48 atoms, 2×2×2 k-mesh, bands at 2 k-points): 3.5 min on 32 vCPUs (Intel Xeon).", "Our DFT code, r²SCAN single point with band energies (48 atoms, 16 k-points, bands at 4 k-points): 15 s on 16 vCPUs (Intel Xeon).", "Our DFT code, r²SCAN DFPT Γ-point phonons, permittivity and Born charges with their ground state (48 atoms, 16 k-points, further k-points of its own for the field's response): 2.5 min on 16 vCPUs (AMD EPYC).", "pydefect, finite-size charge corrections, 18 runs: 2 to 4 s each on 4 vCPUs (AMD EPYC), summing to 49 s.", "Its runs, timed or not, include those on the perfect crystal, and any on an element, but not those behind its hull of competing phases."]}}